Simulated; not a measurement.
{"formula": "BiPa3S8", "space_group": "R-3m", "property": "magnetic ground state among collinear orders", "method": {"name": "r²SCAN+rVV10", "program": "dft", "known_error": "On compounds of Ce, Yb and the actinides in our tests, it told rightly whether a magnet has a net moment or is an antiferromagnet in 29 of 41, and gave moments to 30 of 43 that have no magnetic order. Its competing phases and elements may have used any of our builds. Put on one zero, their energies agreed within 0.13 meV per atom in nine of ten, but about one magnetic run in fifty ended in another state."}, "notes": ["The moments are spins alone, and a site's is that within a sphere whose radius is about 0.4 of its atom's shortest bond.", "The values with spin–orbit coupling rest on a further run, with no atom moved and the spins started along c. All the others leave it out.", "Few compounds of Pa have been made, so a missing competing phase is likelier than usual.", "A partly filled 5f shell has several states in r²SCAN, and a calculation can end in one that is up to 0.1 eV per atom above the lowest, with another gap and another ranking of the magnetic orders.", "The moments on protactinium are the spins alone, without the orbital moment, which opposes the spin and is usually as large or larger. The real moments on protactinium, and their order, may be quite different, or they may vanish.", "r²SCAN+rVV10 can give a metal moments that are too large, or that the real one lacks, and can choose the wrong order."], "caution": "Some of these results are doubtful; see the notes after them.", "values": {"magnetic_order": "ferrimagnetic", "kind_of_order_is_decided_in_this_method": false, "net_moment_μB_per_formula_unit": 0.24, "magnetisation_T": 0.008, "site_moments_μB": {"Pa": [0.49, -0.79]}, "spin_polarisation_at_fermi_level_percent": -19, "with_spin_orbit": {"sizes_of_spin_moments_μB": {"Pa": {"from": 0.41, "to": 0.64}}, "net_spin_moment_μB_per_formula_unit": 0.24}, "without_it_on_the_same_k_points": {"sizes_of_spin_moments_μB": {"Pa": {"from": 0.5, "to": 0.78}}, "net_spin_moment_μB_per_formula_unit": 0.27}, "list_of_orders": [{"order": "spins opposed in 2/3 of the Pa–Pa pairs at 4.02 Å, 2/3 at 6.92 Å and 1/3 at 6.96 Å", "energy_meV_per_magnetic_atom": -3.5}, {"order": "spins opposed in 2/3 of the Pa–Pa pairs at 4.02 Å, 1/3 at 6.92 Å and 1/3 at 6.96 Å", "energy_meV_per_magnetic_atom": -3.2}, {"order": "parallel spins", "energy_meV_per_magnetic_atom": 0}, {"order": "spins opposed in none of the Pa–Pa pairs at 4.02 Å, all at 6.92 Å and none at 6.96 Å", "energy_meV_per_magnetic_atom": 0.7}, {"order": "the ground state's order (spins opposed in 2/3 of the Pa–Pa pairs at 4.02 Å, 2/3 at 6.92 Å and 2/3 at 6.96 Å)", "energy_meV_per_magnetic_atom": 15.6}]}, "structure": {"cell": {"a": 8.084, "c": 19.497}, "sites": [["Bi", "3a", 0, 0, 0], ["Pa", "9d", 0.5, 0, 0.5], ["S", "6c", 0, 0, 0.2391], ["S", "18h", 0.1557, 0.8443, 0.091]], "relaxed_in": "r²SCAN+rVV10", "starting_structure": "a calculated one from the Alexandria database"}, "ground_state": {"method": "r²SCAN+rVV10", "program": "dft", "energy_above_hull_meV_per_atom": 129}, "notes_on_the_results": {"notes": ["By their coarse meshes of k-points, the list's energies can be several meV off.", "The polarisation is averaged over about 0.1 eV, and is negative since it favours the minority spin.", "The magnetic order is undecided, since the lowest states are too close to rank with confidence. One of them has a net moment of 2.0 μB per formula unit, and the values are for another. Spins are opposed in 2/3 of the Pa–Pa pairs at 4.04 Å.", "This is the lowest state found from eight collinear starts. The list's distances and energies, per Pa, are from rougher runs with fewer k-points, on the structure to which parallel spins first relaxed. With the two compared states relaxed and with the full k-points, this state lies 0.5 meV per Pa below parallel spins. The order that is lowest in the list ends 9.6 meV per Pa above this one. It seems to lack the change of structure that this one has. So that difference may be no coupling of the spins, and the pattern of the opposed spins is in doubt. The list leaves out further states, from +1.8 up.", "Parallel spins gain 18.0 meV per Pa by a distortion that changes the crystal's symmetry, to which an opposed order led, and the comparison allows for that. Much of that gain may come from another filling of the f orbitals, and not from the atoms' moves.", "A distortion to a lower symmetry strains the crystal by up to 1.3% and shifts atoms by up to 0.06 Å, which is averaged out in the structure that is given. Before that averaging, 2/3 of Pa has 6 S (4 at 2.69 and 2 at 2.72 Å) and 1/3 has 6 S (4 at 2.72 and 2 at 2.74 Å).", "The minority spin has a gap of 0.46 eV, with the Fermi level within 0.05 eV of its lower edge. r²SCAN puts the filled 5f levels of protactinium too high and the empty ones too low, which can close a gap, and then makes its magnetic order and spin polarisation unreliable."]}}